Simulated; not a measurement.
{"formula": "YbFe2Ge2", "space_group": "I4/mmm", "property": "electric field gradients and quadrupole couplings", "method": {"name": "r²SCAN", "program": "dft", "known_error": "In our tests on 74 crystals, none a known magnet or with a U, 83 quadrupole couplings lay typically 10% from the measured ones, but small ones can be far off, and in four salts with nearly degenerate d orbitals Fe's Mössbauer splittings were mostly 1.6 to 3 times too large."}, "notes": ["The gradients are for atoms at rest. Vzz is the tensor's principal value of largest size. A coupling is the size of eQVzz/h, for the isotope's tabulated quadrupole moment Q (Stone, IAEA, INDC(NDS)-0833, 2021).", "Spin–orbit coupling is left out, which can move the gradients at and beside Yb. In our tests it moved some heavy elements' by next to nothing, and Bi's in Bi₂Se₃ by over half.", "The gradients are those of the magnetic state, whose order, uneven filling of the orbitals or slight distortion can give a site a gradient or an asymmetry that the structure's symmetry forbids. Where it makes a site's atoms differ, the largest is given. An NQR line leaves out the hyperfine field of that order, which would split it.", "The remaining notes are on the crystal's structure and ground state.", "r²SCAN binds trivalent Yb too weakly, by about 0.6 eV for each Yb atom beyond its usual error, and divalent YbCl₂ by 0.4, in our tests against measurement. It also puts Yb's filled 4f levels too high, which narrows the gap of a compound of divalent Yb or closes it. r²SCAN puts the magnetic metals Cr, Fe and Co too low in energy beside many of their compounds, so one that has been made can seem unstable, most of all where that element is among its competing phases.", "r²SCAN can give a metal moments that are too large, or that the real one lacks, and can choose the wrong order."], "caution": "Some of these results are doubtful; see the notes after them.", "values": {"sites": {"Yb": {"Vzz_1e21_V_per_m2": null}, "Fe": {"Vzz_1e21_V_per_m2": 0.34, "asymmetry": 0.0}, "Ge": {"Vzz_1e21_V_per_m2": 6.61, "asymmetry": 0.0, "Vzz_axis": "along c (towards a neighbouring Ge)", "isotope": "73Ge", "quadrupole_coupling_size_MHz": 31.3, "highest_NQR_line_MHz": 5.22}}}, "structure": {"cell": {"a": 3.894, "c": 10.922}, "sites": [["Yb", "2a", 0, 0, 0], ["Fe", "4d", 0, 0.5, 0.25], ["Ge", "4e", 0, 0, 0.3859]], "relaxed_in": "r²SCAN", "starting_structure": "a calculated one from the Materials Project"}, "ground_state": {"method": "r²SCAN", "program": "dft", "energy_above_hull_meV_per_atom": 2, "magnetic_order": "ferromagnetic"}, "notes_on_the_results": {"notes": ["In 10²¹ V/m², Vzz comes out as −3.52 (asymmetry 0.00) at Yb. That isn't given as a value, since the f shell may be partly filled, and this calculation can't be relied on for which of its orbitals are filled.", "By Löwdin's projections, Ge's p orbital along the axis of Vzz holds 0.97 electrons, and the two across it 1.13 each on average. These counts move charge from anions to cations, so they compare only between sites with like neighbours, and to about 0.03 electron. In our tests an imbalance of under 0.2 electron followed the gradient poorly.", "At Fe, a coarser mesh of k-points may change the gradient by up to a quarter, or by 0.04 × 10²¹ V/m² where it is small.", "The remaining notes are on the crystal's structure and ground state.", "Spin–orbit coupling takes the ground state's density of states at the Fermi level from 0.94 to 1.44 per eV per atom. So large a change may come from a sharp peak, and is then unreliable."]}, "run_times": {"this_property": ["r²SCAN single point with electric field gradients (5 atoms, 5,400 k-points, spin-polarised): 1.8 min on 16 vCPUs (AMD EPYC).", "r²SCAN single point with electric field gradients (5 atoms, 2,048 k-points, spin-polarised): 2.4 min on 4 vCPUs (AMD EPYC).", "r²SCAN single point (5 atoms, 2,304 k-points, spin-polarised): 2.6 min on 4 vCPUs (AMD EPYC).", "Together these used 49 vCPU-minutes."]}}